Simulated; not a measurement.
{"material": "amorphous SiO₂/largely crystalline HfO₂ with an oxide layer of Tl", "family": "dipole layers between amorphous silica and largely crystalline hafnia", "design": {"dopant": "Tl", "codopant": null, "share": 50}, "added_cations_1e14_per_cm2": {"Tl": 7.26}, "method": "Learned potentials made this structure. NEP89 quenched the two films, and PET-MAD relaxed them, and then, with every mass set to 25 u, melted the middle of the stack at 5000 K, held it at 3200 K for 4.5 ps, cooled it to 1400 K in 9 ps and then to 100 K, and relaxed it. r²SCAN at 500 eV (PAW, Γ point, dipole correction) then relaxed it for up to 12 steps, towards 0.12 eV/Å. Atoms tagged 0 stayed where the potentials put them, and those tagged 2 moved as one body. The undoped stacks' and crystalline oxides' values were calculated beforehand in the DFT code, with the same PAW files. A threshold shift is the vacuum step of a blank, which is the same stack with a layer of HfO₂, less this stack's.", "check_against_measurements": "This method missed its check: for six elements, differences between mean shifts were 0.32 V off, where 0.25 was allowed and predicting no change gives 0.44. That supports a large change's direction, and not its size. The other quantities are unchecked. No measured shift was compared for Tl.", "limits": "There is no silicon channel, gate metal or fixed charge, and the layer was put at the interface by hand. The potentials have no explicit long-range electrostatics. PET-MAD's energies favour large dipoles more than r²SCAN's do, so it probably exaggerates differences between layers. The slab's free faces can set its gap. The melt's height is fixed by an assumed volume for each oxide, which the added thickness mostly repeats.", "note": "This is one small glass. Its step scatters from glass to glass by 0.6 to 1.2 V, depending on the layer, so only the mean of many is a prediction. A state's shares are as the DFT code divides it among the atoms, and another division would give other shares.", "zero_of_the_shifts": "The blank only adds HfO₂ to HfO₂, which should shift nothing, yet its vacuum step lies 0.26 ± 0.05 V from that of the stack with no layer, for an unknown cause. So the zero of these shifts is unsure by about that much, and those from the blank were mostly more negative than the measured ones.", "threshold_shift_of_all_cells_V": {"mean": -1.111, "standard_error": 0.082, "cells": 122, "mean_from_the_stack_with_no_layer": -0.859}, "r2SCAN": {"vacuum_step_hafnia_less_silica_eV": -1.271, "slab_gap_eV": 3.265, "highest_filled_state_shares": {"O": 0.52, "Si": 0.02, "Hf": 0.02, "Tl": 0.44}, "lowest_empty_state_shares": {"O": 0.34, "Si": 0.02, "Hf": 0.05, "Tl": 0.59}, "threshold_shift_V": -0.587, "largest_force_left_eV_per_angstrom": 0.303, "dopants": {"Tl": {"effective_coordination_number": 2.89, "oxygen_bond_angstrom": 2.541, "share_of_its_oxygens_on_Si": 0.24, "share_of_its_oxygens_on_Hf": 0.88}}, "Si_O_Si_bridges": 46, "oxygens_on_one_Si": 4, "O_O_bonds": 0}, "structure_from_the_learned_potentials": {"cell_angstrom": [10.5, 10.5, 29.0], "elements": "O O Si O Si O O O O O Si Si O O O O O O O Si O O Si O O O O O Si O O O O Si O Si O Si O O Si O O O Si O O O Si O Si Si Si Si Si O O O O O O O O O Si Si Si Si O Si O Si Hf O O O Hf Hf O O O O O O Hf Hf O O O O O O O O O O O O O O O Hf Hf O O Hf Hf O O Hf Hf O O O Hf O O Hf Hf Hf O Hf O O O O O Hf O O Hf Hf O Hf O O O O Hf Hf O O Hf Hf Tl Tl Tl O O Tl O Tl Tl Tl Tl O", "tags": "000100110111100000111011001101010000010101100100101111111100111110000000112212212121222121111221222222112111122221221122112121122211211112121112111111111111", "positions_angstrom": [[3.497, 2.172, 6.169], [4.709, 10.22, 8.496], [0.591, 2.062, 8.531], [7.374, 2.538, 9.011], [2.102, 1.363, 6.179], [1.678, 7.81, 5.071], [0.752, 2.047, 10.117], [3.873, 3.382, 11.52], [9.574, 1.588, 8.187], [8.617, 0.662, 10.51], [7.151, 4.019, 9.555], [9.567, 5.086, 11.211], [6.145, 4.289, 10.771], [1.025, 2.388, 5.514], [9.637, 4.157, 6.262], [4.038, 8.484, 5.723], [7.383, 0.137, 8.138], [5.687, 0.768, 6.329], [5.28, 7.832, 10.428], [4.738, 4.762, 11.446], [9.881, 6.491, 10.462], [10.448, 8.305, 8.804], [4.563, 1.03, 9.406], [8.635, 4.344, 10.123], [1.365, 6.654, 7.452], [8.922, 6.267, 7.883], [7.871, 8.031, 9.778], [2.443, 7.807, 9.708], [2.509, 8.99, 5.829], [9.058, 10.318, 13.137], [2.26, 10.498, 5.304], [3.239, 1.109, 10.317], [4.19, 7.248, 8.1], [8.236, 1.189, 9.006], [9.948, 6.637, 5.536], [6.011, 10.142, 7.47], [7.526, 5.428, 5.842], [3.973, 7.159, 9.692], [5.747, 3.474, 6.244], [6.425, 9.59, 11.798], [4.978, 2.168, 6.784], [8.834, 5.241, 12.641], [0.476, 4.281, 11.471], [4.911, 2.234, 8.427], [9.001, 5.64, 6.391], [7.34, 7.298, 12.245], [5.216, 6.1, 6.204], [1.629, 1.094, 7.728], [0.598, 2.668, 11.591], [0.963, 3.523, 7.891], [6.77, 8.172, 11.022], [9.223, 7.264, 9.18], [5.948, 0.629, 11.926], [3.373, 1.896, 11.748], [8.39, 6.662, 13.4], [3.908, 5.699, 10.376], [4.947, 5.363, 12.898], [1.888, 2.042, 12.415], [6.573, 4.87, 8.297], [2.074, 9.091, 7.382], [7.155, 1.509, 12.557], [5.796, 1.113, 10.418], [9.733, 2.218, 12.317], [4.483, 1.001, 12.611], [8.683, 0.976, 12.138], [6.244, 4.941, 6.69], [4.938, 7.596, 6.732], [1.471, 7.997, 8.377], [6.199, 8.6, 7.004], [1.042, 6.544, 5.853], [1.518, 5.007, 5.569], [0.704, 3.779, 6.289], [9.916, 8.957, 19.815], [4.589, 10.364, 20.3], [6.303, 6.474, 22.113], [9.803, 3.951, 21.924], [6.174, 3.739, 19.763], [8.053, 5.359, 22.406], [8.048, 9.238, 23.859], [0.891, 7.715, 16.768], [6.303, 3.95, 21.922], [1.248, 7.966, 19.666], [2.802, 6.474, 22.115], [0.688, 0.832, 16.364], [4.552, 5.36, 22.405], [1.051, 0.111, 22.391], [8.056, 6.799, 23.926], [0.972, 10.485, 20.245], [9.802, 1.231, 22.105], [2.638, 0.029, 18.193], [6.647, 7.24, 19.192], [9.741, 7.474, 13.657], [1.532, 2.894, 18.962], [4.55, 9.239, 23.863], [4.552, 6.798, 23.929], [9.92, 10.072, 18.149], [6.3, 9.202, 21.91], [4.55, 3.985, 23.875], [9.802, 6.477, 22.104], [4.55, 1.543, 23.92], [9.803, 9.205, 21.908], [6.303, 7.949, 23.496], [4.885, 6.325, 18.356], [8.063, 10.018, 20.208], [2.802, 9.2, 21.909], [7.572, 7.698, 17.304], [2.859, 4.154, 19.777], [5.908, 4.645, 18.047], [6.817, 1.978, 19.137], [1.051, 5.359, 22.404], [9.803, 7.947, 23.491], [1.053, 3.985, 23.876], [1.052, 1.543, 23.922], [8.62, 8.781, 16.019], [2.802, 7.948, 23.496], [2.801, 1.226, 22.104], [9.306, 7.462, 18.635], [8.105, 0.814, 18.244], [9.802, 2.693, 23.504], [6.302, 2.692, 23.502], [9.591, 2.078, 18.935], [0.032, 9.353, 15.988], [8.051, 3.985, 23.878], [10.142, 4.926, 17.967], [2.8, 3.95, 21.92], [4.256, 8.107, 19.207], [0.976, 5.173, 20.267], [4.55, 0.11, 22.39], [1.047, 6.798, 23.926], [6.302, 1.226, 22.108], [9.864, 3.946, 19.652], [0.933, 1.09, 18.357], [8.052, 1.543, 23.924], [2.829, 9.369, 19.767], [1.266, 9.226, 14.487], [2.829, 5.643, 18.274], [4.621, 5.305, 20.29], [1.051, 9.238, 23.862], [0.839, 6.476, 18.304], [8.052, 0.113, 22.39], [8.064, 1.369, 16.409], [8.066, 4.645, 20.188], [6.12, 9.07, 19.803], [2.802, 2.692, 23.5], [6.999, 10.329, 14.905], [4.715, 1.622, 17.568], [2.88, 0.347, 15.017], [6.866, 9.556, 17.952], [7.501, 6.364, 14.715], [1.42, 6.649, 14.359], [4.3, 2.829, 19.618], [6.332, 4.211, 14.636], [0.421, 9.069, 12.138], [5.119, 7.478, 14.173], [9.666, 2.934, 15.542], [5.744, 7.122, 16.729]]}, "structure_after_r2SCAN": {"cell_angstrom": [10.5, 10.5, 29.0], "elements": "O O Si O Si O O O O O Si Si O O O O O O O Si O O Si O O O O O Si O O O O Si O Si O Si O O Si O O O Si O O O Si O Si Si Si Si Si O O O O O O O O O Si Si Si Si O Si O Si Hf O O O Hf Hf O O O O O O Hf Hf O O O O O O O O O O O O O O O Hf Hf O O Hf Hf O O Hf Hf O O O Hf O O Hf Hf Hf O Hf O O O O O Hf O O Hf Hf O Hf O O O O Hf Hf O O Hf Hf Tl Tl Tl O O Tl O Tl Tl Tl Tl O", "tags": "000100110111100000111011001101010000010101100100101111111100111110000000112212212121222121111221222222112111122221221122112121122211211112121112111111111111", "positions_angstrom": [[3.497, 2.172, 6.169], [4.709, 10.22, 8.496], [0.591, 2.062, 8.531], [7.37, 2.534, 9.031], [2.102, 1.363, 6.179], [1.678, 7.81, 5.071], [0.765, 2.027, 10.109], [3.858, 3.3, 11.463], [9.574, 1.588, 8.187], [8.618, 0.601, 10.476], [7.126, 4.014, 9.56], [9.572, 5.058, 11.192], [6.117, 4.294, 10.77], [1.025, 2.388, 5.514], [9.637, 4.157, 6.262], [4.038, 8.484, 5.723], [7.383, 0.137, 8.138], [5.687, 0.768, 6.329], [5.258, 7.684, 10.462], [4.664, 4.707, 11.388], [9.953, 6.449, 10.447], [10.448, 8.305, 8.804], [4.566, 1.028, 9.411], [8.611, 4.36, 10.113], [1.365, 6.654, 7.452], [8.922, 6.267, 7.883], [7.876, 7.904, 9.854], [2.438, 7.784, 9.706], [2.509, 8.99, 5.829], [9.122, 10.165, 13.05], [2.26, 10.498, 5.304], [3.23, 1.039, 10.308], [4.19, 7.248, 8.1], [8.236, 1.189, 9.006], [9.948, 6.637, 5.536], [6.011, 10.142, 7.47], [7.526, 5.428, 5.842], [3.946, 7.09, 9.677], [5.747, 3.474, 6.244], [6.411, 9.535, 11.672], [4.978, 2.168, 6.784], [8.837, 5.225, 12.616], [0.452, 4.224, 11.48], [4.911, 2.234, 8.427], [9.001, 5.64, 6.391], [7.221, 7.228, 12.365], [5.216, 6.1, 6.204], [1.629, 1.094, 7.728], [0.587, 2.61, 11.589], [0.963, 3.523, 7.891], [6.735, 8.061, 11.056], [9.245, 7.232, 9.189], [5.944, 0.567, 11.919], [3.366, 1.823, 11.741], [8.261, 6.517, 13.462], [3.83, 5.598, 10.281], [4.789, 5.334, 12.836], [1.88, 1.996, 12.404], [6.573, 4.87, 8.297], [2.074, 9.091, 7.382], [7.188, 1.381, 12.569], [5.786, 1.134, 10.438], [9.725, 2.119, 12.282], [4.478, 0.941, 12.605], [8.7, 0.852, 12.107], [6.244, 4.941, 6.69], [4.938, 7.596, 6.732], [1.471, 7.997, 8.377], [6.199, 8.6, 7.004], [1.042, 6.544, 5.853], [1.518, 5.007, 5.569], [0.704, 3.779, 6.289], [9.467, 8.014, 19.395], [4.135, 9.405, 19.884], [5.869, 5.495, 21.705], [9.369, 2.972, 21.515], [5.759, 2.807, 19.343], [7.619, 4.38, 21.997], [7.615, 8.259, 23.451], [0.44, 6.822, 16.334], [5.869, 2.971, 21.513], [0.787, 7.004, 19.238], [2.369, 5.494, 21.707], [0.17, 0.047, 16.032], [4.118, 4.381, 21.997], [0.617, -0.868, 21.983], [7.622, 5.82, 23.517], [0.554, 9.52, 19.866], [9.368, 0.252, 21.697], [2.163, -0.954, 17.78], [6.22, 6.336, 18.666], [9.558, 7.42, 13.787], [1.082, 1.984, 18.614], [4.116, 8.26, 23.455], [4.119, 5.819, 23.52], [9.529, 9.182, 17.798], [5.866, 8.223, 21.502], [4.117, 3.006, 23.466], [9.369, 5.497, 21.695], [4.117, 0.564, 23.512], [9.369, 8.226, 21.5], [5.87, 6.97, 23.088], [4.493, 5.408, 17.896], [7.628, 9.037, 19.8], [2.369, 8.221, 21.501], [7.185, 6.922, 16.787], [2.437, 3.248, 19.364], [5.504, 3.712, 17.606], [6.412, 1.021, 18.831], [0.618, 4.38, 21.996], [9.369, 6.968, 23.082], [0.619, 3.006, 23.468], [0.618, 0.564, 23.514], [8.158, 8.383, 15.832], [2.369, 6.969, 23.088], [2.368, 0.247, 21.696], [8.829, 6.603, 18.124], [7.69, -0.097, 17.841], [9.369, 1.713, 23.095], [5.868, 1.713, 23.094], [9.161, 1.14, 18.621], [-0.321, 8.536, 15.518], [7.617, 3.006, 23.47], [9.71, 4.006, 17.577], [2.367, 2.97, 21.512], [3.811, 7.134, 18.803], [0.551, 4.256, 19.864], [4.117, -0.869, 21.981], [0.614, 5.819, 23.517], [5.868, 0.247, 21.699], [9.442, 3.019, 19.268], [0.498, 0.176, 18.028], [7.618, 0.564, 23.516], [2.387, 8.395, 19.357], [1.333, 8.566, 14.342], [2.389, 4.719, 17.826], [4.202, 4.376, 19.864], [0.617, 8.259, 23.454], [0.428, 5.551, 17.856], [7.618, -0.866, 21.982], [7.569, 0.807, 16.16], [7.637, 3.728, 19.798], [5.676, 8.119, 19.384], [2.368, 1.713, 23.091], [6.643, 9.845, 14.642], [4.322, 0.513, 17.303], [2.314, 0.17, 14.769], [6.307, 8.738, 17.566], [7.519, 6.014, 14.805], [1.375, 6.083, 14.113], [3.867, 1.916, 19.18], [5.994, 3.916, 14.682], [0.508, 8.94, 12.047], [4.476, 7.34, 14.069], [9.314, 2.264, 15.388], [5.263, 6.227, 16.232]]}, "run_times": ["melt and quench of 2 cells with the learned potential PET-MAD, 64 runs (156 atoms): 1,839 to 5,260 s each on 4 vCPUs (AMD EPYC, Intel Xeon).", "r²SCAN relaxation, 122 runs (156 atoms): 89 to 1,435 s each on 16 vCPUs (AMD EPYC, Intel Xeon).", "HSE06 single point, 4 runs (156 atoms): 441 to 870 s each on 16 vCPUs (AMD EPYC, Intel Xeon)."]}